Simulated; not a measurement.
{"property": "hyperfine couplings of a paramagnetic defect, as ESR and ENDOR would see them", "host": "wurtzite AlN", "formula": "AlN", "defect": "Ge on a site of Al next to Y on a site of Al", "symbol": "Ge_Al–Y_Al", "charge": 0, "spin_S": "1/2", "method": "Every coupling is calculated by DFT, and not measured, in the plane-wave PAW program VASP 6.6.1 (a patched build), with the tensors as in Szász, Hornos, Marsman and Gali (Phys. Rev. B 88, 075202). Each is under its method's name: the screened hybrid HSE06; DD-PBE0, an unscreened hybrid with a share of 1/ε∞ = 0.236 of exact exchange (with ε∞ from r²SCAN in our DFT code); the meta-GGA r²SCAN; or the GGA PBEsol. With less exact exchange a trapped carrier tends to spread further. The cell has 160 sites, on r²SCAN's lattice from our DFT code, with the Γ point alone, a cutoff of 400 eV and the PAW files Al_GW, Ge_d_GW, N and Y_sv. The starting structure and the spin came from an earlier search over sites, shapes and spins, in r²SCAN and HSE06 in our DFT code. HSE06 relaxed it at that spin, aiming at forces under 0.05 eV/Å. Each method was then made self-consistent at that one structure and spin, from HSE06's orbitals. To show the one k-point's error, which is probably smaller in the hybrids, PBEsol was also run on a 2×2×2 Monkhorst–Pack mesh. The contact term includes VASP's perturbative term for the core's polarisation at N, which VASP finds with a GGA's potential in every method. It leaves out the frozen core's polarisation at Al, Ge and Y. The calculation is scalar-relativistic, with no spin–orbit coupling, and so has no g shift and no orbital term. It has no vibrations either. Nuclear spins, moments and abundances are from EasySpin's table, after Stone (IAEA INDC(NDS)-0658 and 0650).", "lab_check": "For nuclei other than transition-metal guests' own, the method passed its check against 73 measured couplings of 45 centres: HSE06's median error in a coupling's size was 7%, with 65 within 30%. DD-PBE0's was 7%, r²SCAN's 10% and PBEsol's 19%. HSE06's median error in 16 measured quadrupole couplings' sizes was 8%, and 58 of 71 centres had the point group of their source's model. Signs weren't checked, and many of the measured values were read from abstracts or from others' tables. Another 8 measured centres have no finished calculation.", "known_error": "In tests in HSE06 on a few centres, the largest coupling of the atom with the most spin changed by up to 7% in a cell twice as large (5 centres, in SiC, AlN, Si₃N₄ and HfO₂), by up to 3% with a higher cutoff and finer grids (9 centres), and by under 1% when relaxed further (10). In the first two of those tests, weaker couplings changed by up to 11% and 6%. All of those were at the Γ point. For five more centres in smaller cells of InGaZnO₄, In₂O₃ and ZnO, three of them at a mean-value point, the higher cutoff and finer grids changed none by over 4%. In narrower gaps the spin reaches further, and the errors are larger: for Se⁺ in Si, in PBEsol, 512 sites on a mesh changed the nearest Si's coupling by about 20%, and a weaker one by over a factor of two. Each PAW file was tested on a few small radicals or free ions, against all-electron X2C in PySCF in the same functional, with the coupling's operator by our own code. Each isotope below has VASP's error in a for the worst test with s-like spin, and for the worst with pure p or d spin, whose a comes from polarisation alone, where there was such a test. Those errors are percentages of the all-electron HSE06 value, and a positive one lies on the side away from zero. With p or d spin, much of r²SCAN's and PBEsol's difference from HSE06 in a is this error in the core's treatment, so b and the atoms' spins compare the functionals more fairly. The field gradients weren't tested in that way. Quadrupole couplings of B, Zn, Ga, Ge and In may be somewhat off. Searching 61 defects again, with three times the random moves, found a lower state at 7 of their 183 stable charges (4%).", "definitions": "Couplings are for H = S·A·I, with the state's whole spin S, and include the sign of the isotope's magnetic moment. The isotropic part a is the contact term. The axial part b is half of the dipolar principal value of largest size, so an axial tensor has a + 2b along its axis and a − b across it. At g = 2, 28.0 MHz splits a line by 1 mT. Vzz is the electric field gradient's principal value of largest size, and η is |Vxx − Vyy|/|Vzz|. In the methods other than HSE06, b and Vzz are from the principal values whose axes lie nearest to HSE06's. An atom's spin is the net spin, in electrons, of all the space that is nearer to it than to any other atom, so a vacancy's is shared among its neighbours. The parts by angular momentum are those within its PAW sphere, which misses much of a diffuse orbital and can take in some of a neighbour's. Places are in Å from the defect's middle. They and the axes are in the Cartesian frame of the primitive cell below. A small v is a vacancy.", "notes": ["In the search this charge was never the lowest, at any Fermi level in the gap, so it would be seen only out of equilibrium, as after light or irradiation.", "The quadrupole coupling of Al may be somewhat too small, through its PAW file."], "structure_in_HSE06": {"in_words": "One Ge lies on a 4-fold site of Al, with 4 N at 1.91 to 1.96 Å. One Y lies on a 4-fold site of Al, with 5 N at 2.16 to 2.93 Å. Those two atoms are 2.92 Å apart.", "atoms_as_element_x_y_z_spin": ["Ge -1.46 0.04 0.07 0.28", "Y 1.46 -0.04 -0.07 0.12", "N -0.26 -1.19 -0.78 0.13", "N -1.65 1.85 -0.64 0.13", "N -3.08 -0.86 -0.53 -0.01", "N -1.63 -0.04 2.02 0.11", "N 1.52 2.03 -0.68 0.01", "N 3.30 -1.06 -0.66 0.01", "N 1.52 -0.04 2.15 0.02"]}, "spin_on_all_atoms_by_element": {"HSE06": {"Al": 0.14, "Ge": 0.28, "N": 0.47, "Y": 0.12}, "DD-PBE0": {"Al": 0.14, "Ge": 0.27, "N": 0.47, "Y": 0.12}, "r²SCAN": {"Al": 0.13, "Ge": 0.27, "N": 0.48, "Y": 0.11}, "PBEsol": {"Al": 0.17, "Ge": 0.24, "N": 0.48, "Y": 0.1}, "PBEsol on the mesh": {"Al": 0.15, "Ge": 0.26, "N": 0.48, "Y": 0.11}}, "isotopes": {"⁷³Ge": {"I": "9/2", "γ/2π_MHz/T": -1.49, "Q_barn": -0.19, "natural_abundance_percent": 7.73, "tests_on_radicals": {"with s-like spin": {"all_electron_a_in_HSE06_MHz": -209, "VASP's_error_percent": {"HSE06": -3, "r²SCAN": -4, "PBEsol": 0}}, "with pure p spin": {"all_electron_a_in_HSE06_MHz": -60.2, "VASP's_error_percent": {"HSE06": -12, "r²SCAN": -18, "PBEsol": 1}}, "VASP's_error_in_b_in_HSE06_percent": -1}}, "⁸⁹Y": {"I": "1/2", "γ/2π_MHz/T": -2.095, "natural_abundance_percent": 100.0, "tests_on_radicals": {"with pure d spin": "none", "with s-like spin": {"all_electron_a_in_HSE06_MHz": -782, "VASP's_error_percent": {"HSE06": 3, "r²SCAN": 4, "PBEsol": 3}}, "VASP's_error_in_b_in_HSE06_percent": 8}}, "¹⁴N": {"I": "1", "γ/2π_MHz/T": 3.078, "Q_barn": 0.02044, "natural_abundance_percent": 99.632, "tests_on_radicals": {"with s-like spin": {"all_electron_a_in_HSE06_MHz": 127, "VASP's_error_percent": {"HSE06": 2, "r²SCAN": 13, "PBEsol": 5}}, "with pure p spin": {"all_electron_a_in_HSE06_MHz": 26.2, "VASP's_error_percent": {"HSE06": 6, "r²SCAN": 67, "PBEsol": 22}}, "VASP's_error_in_b_in_HSE06_percent": 3}}, "²⁷Al": {"I": "5/2", "γ/2π_MHz/T": 11.103, "Q_barn": 0.1466, "natural_abundance_percent": 100.0, "tests_on_radicals": {"with s-like spin": {"all_electron_a_in_HSE06_MHz": 640, "VASP's_error_percent": {"HSE06": -1, "r²SCAN": -5, "PBEsol": 0}}, "with pure p spin": {"all_electron_a_in_HSE06_MHz": -118, "VASP's_error_percent": {"HSE06": 4, "r²SCAN": 11, "PBEsol": -4}}, "VASP's_error_in_b_in_HSE06_percent": 0}}}, "about_the_shells": "No symmetry was imposed on the runs. The approximate point group has those of the crystal's operations that keep the nearby atoms within 0.07 Å (0.2 Å in a flexible network, if its bonds match), and the main spins and their couplings within 15%, in HSE06 or on a mesh if one was run. Spins and tensors are averaged over it, since the supercell and its k-point often have less symmetry than the defect. Where they split like nuclei by more than that, the group found is too low. A shell is the nuclei of one element that lie about as far from the defect's middle and whose principal values match within about 5% of the largest, by symmetry or by chance. Its values are their mean, and its place, neighbours and axis are those of one of them. Only the defect's own atoms, those with the most spin and the most strongly coupled are given, and none that lies nearly as close to the defect's image in the next cell. The values are for one frozen structure, whose spin can be gathered on fewer atoms than ESR finds. A real centre that hops or tunnels between like distortions shows their average, and one on another of the host's sites may differ.", "approximate_point_group": "C1", "shells": [{"nucleus": "⁷³Ge", "count": 1, "role": "the defect's own and the one with the most spin in HSE06", "place_Å": "-1.46 0.04 0.07", "neighbours": "4 N at 1.91 to 1.96 Å", "spin_on_each_atom": {"HSE06": 0.276, "DD-PBE0": 0.274, "r²SCAN": 0.272, "PBEsol": 0.245, "PBEsol on the mesh": 0.261}, "spin_in_its_sphere_in_HSE06": {"s": 0.07, "p": 0.06, "d": 0.024}, "isotropic_a_MHz": {"HSE06": -261, "DD-PBE0": -261, "r²SCAN": -275, "PBEsol": -282, "PBEsol on the mesh": -283}, "axial_b_MHz": {"HSE06": -10.7, "DD-PBE0": -10.6, "r²SCAN": -10.5, "PBEsol": -7.92, "PBEsol on the mesh": -8.86}, "principal_values_in_HSE06_MHz": [-282, -250, -250], "axis_of_b_in_HSE06": "0.87 0.41 0.28", "quadrupole_coupling_eQVzz/h_MHz": {"HSE06": 23.4, "DD-PBE0": 23.1, "r²SCAN": 22.8, "PBEsol": 16.2, "PBEsol on the mesh": 19.2}, "η_in_HSE06": 0.95}, {"nucleus": "⁸⁹Y", "count": 1, "role": "the defect's own", "place_Å": "1.46 -0.04 -0.07", "from_the_nearest_atom_with_the_most_spin_Å": 2.92, "neighbours": "5 N at 2.16 to 2.93 Å", "spin_on_each_atom": {"HSE06": 0.119, "DD-PBE0": 0.119, "r²SCAN": 0.112, "PBEsol": 0.102, "PBEsol on the mesh": 0.113}, "spin_in_its_sphere_in_HSE06": {"s": 0.004, "p": 0.042, "d": 0.065, "f": 0.012}, "isotropic_a_MHz": {"HSE06": -18.1, "DD-PBE0": -18.1, "r²SCAN": -14.2, "PBEsol": -15.6, "PBEsol on the mesh": -14.7}, "axial_b_MHz": {"HSE06": -6.55, "DD-PBE0": -6.59, "r²SCAN": -6.64, "PBEsol": -5.59, "PBEsol on the mesh": -6.38}, "principal_values_in_HSE06_MHz": [-31.2, -12.0, -11.1], "axis_of_b_in_HSE06": "0.88 -0.40 -0.26"}, {"nucleus": "¹⁴N", "count": 1, "place_Å": "-1.65 1.85 -0.64", "from_the_nearest_atom_with_the_most_spin_Å": 1.95, "neighbours": "3 Al at 1.87 to 1.92 Å and 1 Ge at 1.95 Å", "spin_on_each_atom": {"HSE06": 0.126, "DD-PBE0": 0.127, "r²SCAN": 0.131, "PBEsol": 0.12, "PBEsol on the mesh": 0.124}, "spin_in_its_sphere_in_HSE06": {"s": 0.021, "p": 0.073}, "isotropic_a_MHz": {"HSE06": 62.8, "DD-PBE0": 62.9, "r²SCAN": 67.4, "PBEsol": 63.5, "PBEsol on the mesh": 58.6}, "core's_part_of_a_in_HSE06_MHz": -4.56, "axial_b_MHz": {"HSE06": 5.58, "DD-PBE0": 5.6, "r²SCAN": 5.84, "PBEsol": 5.07, "PBEsol on the mesh": 5.37}, "principal_values_in_HSE06_MHz": [74.0, 57.3, 57.2], "axis_of_b_in_HSE06": "-0.49 0.74 -0.45", "quadrupole_coupling_eQVzz/h_MHz": {"HSE06": 1.63, "DD-PBE0": 1.63, "r²SCAN": 1.63, "PBEsol": 1.6, "PBEsol on the mesh": 1.55}, "η_in_HSE06": 0.22}, {"nucleus": "¹⁴N", "count": 1, "place_Å": "-1.63 -0.04 2.02", "from_the_nearest_atom_with_the_most_spin_Å": 1.96, "neighbours": "3 Al at 1.87 to 1.91 Å and 1 Ge at 1.96 Å", "spin_on_each_atom": {"HSE06": 0.108, "DD-PBE0": 0.109, "r²SCAN": 0.112, "PBEsol": 0.105, "PBEsol on the mesh": 0.108}, "spin_in_its_sphere_in_HSE06": {"s": 0.018, "p": 0.059}, "isotropic_a_MHz": {"HSE06": 55.0, "DD-PBE0": 55.1, "r²SCAN": 58.7, "PBEsol": 57.2, "PBEsol on the mesh": 53.1}, "core's_part_of_a_in_HSE06_MHz": -3.56, "axial_b_MHz": {"HSE06": 4.52, "DD-PBE0": 4.54, "r²SCAN": 4.73, "PBEsol": 4.16, "PBEsol on the mesh": 4.41}, "principal_values_in_HSE06_MHz": [64.0, 50.6, 50.3], "axis_of_b_in_HSE06": "-0.43 -0.14 0.89", "quadrupole_coupling_eQVzz/h_MHz": {"HSE06": 1.63, "DD-PBE0": 1.63, "r²SCAN": 1.63, "PBEsol": 1.62, "PBEsol on the mesh": 1.54}, "η_in_HSE06": 0.29}, {"nucleus": "¹⁴N", "count": 1, "place_Å": "-0.26 -1.19 -0.78", "from_the_nearest_atom_with_the_most_spin_Å": 1.91, "neighbours": "2 Al at 1.83 to 1.84 Å, 1 Ge at 1.91 Å and 1 Y at 2.19 Å", "spin_on_each_atom": {"HSE06": 0.126, "DD-PBE0": 0.126, "r²SCAN": 0.129, "PBEsol": 0.118, "PBEsol on the mesh": 0.121}, "spin_in_its_sphere_in_HSE06": {"s": 0.015, "p": 0.076}, "isotropic_a_MHz": {"HSE06": 44.6, "DD-PBE0": 44.6, "r²SCAN": 48.3, "PBEsol": 43.4, "PBEsol on the mesh": 39.4}, "core's_part_of_a_in_HSE06_MHz": -5.26, "axial_b_MHz": {"HSE06": 5.99, "DD-PBE0": 6.01, "r²SCAN": 6.16, "PBEsol": 5.36, "PBEsol on the mesh": 5.58}, "principal_values_in_HSE06_MHz": [56.6, 38.9, 38.4], "axis_of_b_in_HSE06": "-0.40 0.75 0.53", "quadrupole_coupling_eQVzz/h_MHz": {"HSE06": -2.07, "DD-PBE0": -2.07, "r²SCAN": -2.05, "PBEsol": -1.97, "PBEsol on the mesh": -1.94}, "η_in_HSE06": 0.91}, {"nucleus": "²⁷Al", "count": 1, "place_Å": "-3.19 -0.94 2.55", "from_the_nearest_atom_with_the_most_spin_Å": 3.17, "neighbours": "4 N at 1.87 to 1.89 Å", "spin_on_each_atom": {"HSE06": 0.014, "DD-PBE0": 0.014, "r²SCAN": 0.014, "PBEsol": 0.016, "PBEsol on the mesh": 0.015}, "spin_in_its_sphere_in_HSE06": {"s": 0.003, "p": 0.004, "d": 0.002}, "isotropic_a_MHz": {"HSE06": 29.0, "DD-PBE0": 29.2, "r²SCAN": 29.8, "PBEsol": 32.0, "PBEsol on the mesh": 27.2}, "axial_b_MHz": {"HSE06": 2.24, "DD-PBE0": 2.25, "r²SCAN": 2.28, "PBEsol": 2.07, "PBEsol on the mesh": 2.27}, "principal_values_in_HSE06_MHz": [33.5, 26.8, 26.6], "axis_of_b_in_HSE06": "0.82 0.57 0.07", "quadrupole_coupling_eQVzz/h_MHz": {"HSE06": 1.64, "DD-PBE0": 1.64, "r²SCAN": 1.6, "PBEsol": 1.56, "PBEsol on the mesh": 1.55}, "η_in_HSE06": 0.29}, {"nucleus": "²⁷Al", "count": 1, "place_Å": "-3.18 2.70 0.01", "from_the_nearest_atom_with_the_most_spin_Å": 3.17, "neighbours": "4 N at 1.87 to 1.90 Å", "spin_on_each_atom": {"HSE06": 0.011, "DD-PBE0": 0.011, "r²SCAN": 0.012, "PBEsol": 0.012, "PBEsol on the mesh": 0.012}, "spin_in_its_sphere_in_HSE06": {"s": 0.002, "p": 0.003, "d": 0.002}, "isotropic_a_MHz": {"PBEsol": 25.6, "PBEsol on the mesh": 19.9}, "axial_b_MHz": {"HSE06": 1.66, "DD-PBE0": 1.66, "r²SCAN": 1.71, "PBEsol": 1.54, "PBEsol on the mesh": 1.65}, "principal_values_in_HSE06_MHz": [23.8, 19.1, 18.7], "axis_of_b_in_HSE06": "-0.65 0.15 0.74", "quadrupole_coupling_eQVzz/h_MHz": {"HSE06": -1.95, "DD-PBE0": -1.95, "r²SCAN": -1.9, "PBEsol": -1.96, "PBEsol on the mesh": -1.91}, "η_in_HSE06": 0.79}, {"nucleus": "²⁷Al", "count": 1, "place_Å": "-0.08 -2.83 0.00", "from_the_nearest_atom_with_the_most_spin_Å": 3.19, "neighbours": "4 N at 1.83 to 1.91 Å", "spin_on_each_atom": {"HSE06": 0.009, "DD-PBE0": 0.009, "r²SCAN": 0.008, "PBEsol": 0.009, "PBEsol on the mesh": 0.009}, "spin_in_its_sphere_in_HSE06": {"s": 0.001, "p": 0.002, "d": 0.002}, "isotropic_a_MHz": {"PBEsol": 14.7, "PBEsol on the mesh": 9.72}, "axial_b_MHz": {"HSE06": 1.37, "DD-PBE0": 1.37, "r²SCAN": 1.38, "PBEsol": 1.25, "PBEsol on the mesh": 1.39}, "principal_values_in_HSE06_MHz": [13.5, 9.67, 9.08], "axis_of_b_in_HSE06": "-0.15 -0.51 0.85", "quadrupole_coupling_eQVzz/h_MHz": {"HSE06": 3.34, "DD-PBE0": 3.34, "r²SCAN": 3.27, "PBEsol": 3.23, "PBEsol on the mesh": 3.14}, "η_in_HSE06": 0.88}], "agreement_between_methods": {"about": "Each is against HSE06. The overlap is 1 − Σ|s − s′|/Σ(|s| + |s′|) over all atoms, and is 1 where their spins are the same. The counts and the mean are over the shells above that have a principal value of 5 MHz or more in HSE06, and the mean is of the changes' sizes, in the principal value whose axis lies nearest to that of HSE06's largest. DD-PBE0 has nearly HSE06's share of exact exchange in this host, so their agreement is little test.", "DD-PBE0": {"overlap_of_the_atoms'_spins": 1.0, "shells_with_the_same_sign_of_a": "8 of 8", "same_strongest_shell": true, "mean_change_in_the_largest_principal_value_percent": 0}, "r²SCAN": {"overlap_of_the_atoms'_spins": 0.98, "shells_with_the_same_sign_of_a": "8 of 8", "same_strongest_shell": true, "mean_change_in_the_largest_principal_value_percent": 6}, "PBEsol": {"overlap_of_the_atoms'_spins": 0.92, "shells_with_the_same_sign_of_a": "8 of 8", "same_strongest_shell": true, "mean_change_in_the_largest_principal_value_percent": 10}}, "host_crystal": {"space_group": "P6_3mc", "primitive_cell_Å": ["3.1071 0.0000 0.0000", "-1.5536 2.6908 0.0000", "0.0000 0.0000 4.9789"], "supercell_matrix": [[-4, 0, 0], [1, -2, 2], [2, 5, 0]], "nearest_image_Å": 12.4}, "run_times": ["a rough start in PBEsol or PBEsol+U, an HSE06 relaxation, and the couplings in HSE06 and then in the three other methods, and in PBEsol on a mesh, in VASP (160 atoms): 3,698 s on 16 vCPUs (AMD EPYC)."]}